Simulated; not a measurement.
{"formula": "Tl3BiSc2Te6", "space_group": "C2/m", "property": "refractive index and optical absorption", "method": {"name": "r²SCAN+rVV10 by independent particles, moved to HSE06's gap, without excitons, local fields, phonons or spin–orbit coupling", "program": "dft", "known_error": "In our test on PbTe, whose gap spin–orbit coupling nearly closes, this method falsely made it a solar cell of 28% efficiency."}, "notes": ["If p, d or f levels of Tl, Bi and Te form a band edge, spin–orbit coupling mixes them, which can brighten a weak or forbidden transition, though not one that parity forbids, and can shrink the spread between polarisations.", "The onsets share the error of HSE06's gap. In our tests on 56 compounds of Tl, Pb or Bi, HSE06 without spin–orbit coupling missed the measured gap by 0.5 eV on average, and was usually too wide.", "Coordinates of k are in the reciprocal axes of the conventional cell.", "The remaining notes are on the crystal's structure and ground state.", "Without spin–orbit coupling, the gap in r²SCAN+rVV10 of a compound of Pb, Bi or Po can be far wider than the real one, as it is in PbTe and Bi₂Te₃.", "With spin–orbit coupling a gap in r²SCAN+rVV10 is usually too narrow, so it needn't be nearer the real one than the gap without."], "caution": "Some of these results are doubtful; see the notes after them.", "values": {"refractive_index_at_long_wavelengths": 3.62, "electronic_permittivity": 13.1, "refractive_index_at_589_nm": 5.2, "refractive_index_at_589_nm_by_polarisation": {"at 38° from c": 4.88, "along b": 5.03, "at 21° from a": 5.66}, "birefringence_at_long_wavelengths": 0.093, "birefringence_at_589_nm": 0.779, "abbe_number": null, "onset_of_direct_absorption_at_1_per_μm_eV": 1.61, "onset_above_band_gap_eV": 1.05, "onset_of_direct_absorption_at_10_per_μm_eV": 2.12, "direct_absorption_at_589_nm_per_μm": 9.0, "efficiency_of_an_ideal_solar_cell_0.5_μm_thick_by_direct_absorption_percent": 7.3}, "structure": {"cell": {"a": 7.511, "b": 13.003, "c": 8.353, "beta": 107.42}, "sites": [["Tl", "2a", 0, 0, 0], ["Tl", "4g", 0, 0.3395, 0], ["Bi", "2d", 0, 0.5, 0.5], ["Sc", "4h", 0, 0.1679, 0.5], ["Te", "4i", 0.2187, 0, 0.707], ["Te", "8j", 0.2453, 0.3252, 0.7111]], "relaxed_in": "r²SCAN+rVV10", "starting_structure": "a calculated one from the Alexandria database"}, "ground_state": {"method": "r²SCAN+rVV10", "program": "dft", "energy_above_hull_meV_per_atom": 6, "magnetic_order": "none"}, "notes_on_the_results": {"notes": ["Spin–orbit coupling takes much of HSE06's gap, so this spectrum, which lacks it, may be far from the real one.", "Every transition is moved up by 0.22 eV, which makes the least direct gap 1.05 eV, as in HSE06. The band gap in HSE06 is 0.56 eV, and without phonons nothing is absorbed between the two.", "The transition across r²SCAN+rVV10's least direct gap, at the zone-boundary point k = (0, 0, 0.5), is forbidden or nearly so: its Kane energy 2|p|²/m is under 0.01 eV. The first transition at that point whose mean Kane energy is 1 eV or more lies 1.03 eV higher.", "Direct absorption that is under 1 per μm, but can still matter in a thick piece, begins at the least direct gap of 1.05 eV.", "Some polarisation reaches 1 per μm at 1.51 eV, and at 1.77 eV all of them do, a spread of 0.25 eV. The first polarisation lies at 40° from c and the last at 10° from a, 78° apart.", "Up to 8 eV, the mean ε₂, smoothed by 0.1 eV, has a peak of 27 at 2.9 eV.", "Light of 589 nm lies above the direct gap, so the index there is the real part of a complex one, which we haven't tested and which can change fast with the wavelength. The mean index rises by 0.4387 from 656 to 486 nm, for an Abbe number of 9.6, which doesn't count, since the crystal absorbs at or near those wavelengths.", "Sunlight (AM1.5G) offers 64.2 mA/cm² above the band gap of 0.56 eV, of which a film 500 nm thick on a mirror, with no reflection at its front, absorbs 28.6 by direct transitions. With only the radiative loss of a perfect absorber with that gap, a film's efficiency would be 7.3%. With so indirect a gap a real film also absorbs with a phonon's help, as silicon does, and could be far more efficient.", "Spin–orbit coupling, which is left out, leaves little or no band gap, and may move the onsets too. The absorption at 589 nm could then be much stronger. A solar cell's efficiency could be far from this one.", "The remaining notes are on the crystal's structure and ground state.", "Spin–orbit coupling takes the ground state's density of states at the Fermi level from 0.00 to 0.04 per eV per atom."]}, "run_times": {"this_property": ["HSE06 single point with band energies (12 atoms, 36 k-points, bands at 4 k-points): 39 s on 16 vCPUs (Intel Xeon).", "r²SCAN+rVV10 single point with independent-particle optics (12 atoms, 100 k-points, 164 bands, k·p interpolation between the k-points): 38 s on 16 vCPUs (Intel Xeon).", "r²SCAN+rVV10 single point with independent-particle optics (12 atoms, 100 k-points, 1 k-point for the optics, 30 empty bands): 26 s on 16 vCPUs (Intel Xeon).", "Together these used 27 vCPU-minutes."]}}